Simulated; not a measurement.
{"formula": "HfCu6Al", "space_group": "Pmm2", "property": "orbital make-up of the electronic states", "method": {"name": "r²SCAN, with Löwdin's projections of the states", "program": "our DFT code", "known_error": "In our tests on 61 crystals, our DFT code and VASP agreed within 0.05 eV on a centre and 1 point on a share nine times in ten, but another choice of orbitals often changes a share by 10 to 60% of itself, and typically moves a centre by 0.1 eV, or by 0.3 for an early metal's d and 0.7 for a metal's p."}, "notes": ["Our DFT code projects the states on free atoms' orbitals, made orthogonal by Löwdin's method, and our own script averages over energy, so counts and shares are approximate.", "A shell's centre is the mean energy of the middle 80% of its filled states, over all its element's atoms, and its marks are the means around their 10% and 90% points. Its count includes its share of the bonds, so a formally empty shell has one too.", "Energies are from the Fermi level, and states are counted down to −12 eV, or −17 for Hf 5d and Al 3p. A shell may have gaps between its marks, so its centre is a mean and needn't be a level. Weight in a distant band can pull a mark far out, and the centre too.", "Densities of states are of both spins, and are converged to about 5%, except beside narrow peaks and in dips. Those at the Fermi level are averaged over about 0.1 eV, so beside a steep edge they take in its tail.", "The rest of the states lies in shells that aren't named, such as most elements' outer s, or in no orbital, as between the atoms. Most metals' empty p shells aren't projected on, so their neighbours' counts and shares take in part of that weight.", "These states are calculated without spin–orbit coupling, which would split Hf 5d."], "values": {"filled_shells": {"Hf 5d": {"electrons_per_atom": 3.4, "centre_eV": -3.07, "lower_mark_eV": -5.9, "upper_mark_eV": -0.4}, "Cu 3d": {"electrons_per_atom": 9.7, "centre_eV": -3.65, "lower_mark_eV": -4.9, "upper_mark_eV": -2.5}, "Al 3p": {"electrons_per_atom": 2.8, "centre_eV": -4.08, "lower_mark_eV": -7.2, "upper_mark_eV": -0.9}}, "states_at_the_fermi_level_per_eV_per_atom": 0.37, "mean_states_per_eV_per_atom_in_ranges_from_the_fermi_level": {"−1.5 to 0 eV": 0.36, "−0.3 to 0 eV": 0.33, "0 to 0.3 eV": 0.43, "0 to 1.5 eV": 0.36}, "shares_at_the_fermi_level_percent": {"Hf 5d": 34, "Cu 3d": 20, "Al 3p": 8, "the rest": 38}, "states_at_the_fermi_level_per_eV_per_atom_of_its_element": {"Hf 5d": 1.02, "Cu 3d": 0.098, "Al 3p": 0.24}}, "structure": {"cell": {"a": 4.314, "b": 5.238, "c": 4.602}, "sites": [["Hf", "1a", 0, 0, 0], ["Cu", "1b", 0, 0.5, 0.013], ["Cu", "1c", 0.5, 0, 0.6531], ["Cu", "2g", 0, 0.2661, 0.505], ["Cu", "2h", 0.5, 0.2609, 0.1998], ["Al", "1d", 0.5, 0.5, 0.7115]], "relaxed_in": "r²SCAN", "starting_structure": "a calculated one from the Open Quantum Materials Database"}, "ground_state": {"method": "r²SCAN", "program": "our DFT code", "energy_above_hull_meV_per_atom": 84, "magnetic_order": "none"}, "notes_on_the_results": {"notes": ["Within 1.5 eV of the Fermi level the density of states, per eV and atom and averaged over about 0.1 eV, is highest (0.47) at −1.15 eV. Within 1.5 eV of the Fermi level it is lowest (0.24) at +0.80 eV."]}, "run_times": {"this_property": ["Our DFT code, r²SCAN single point with density of states (8 atoms, 448 k-points, 2,730-point k-mesh for the density of states): 47 s on 16 vCPUs (Intel Xeon)."]}}